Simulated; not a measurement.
{"material": "amorphous Si₇₂Y₂₈ oxynitride with 54% N", "family": "silicate glasses and oxynitrides", "design": {"base": "Si", "second": "Y", "second_percent": 28, "third": null, "third_percent": 0, "fourth": null, "fourth_percent": 0, "nitrogen": 54}, "nominal_atomic_percent": {"N": 32.09, "O": 27.34, "Si": 29.21, "Y": 11.36}, "method": "One cell of this glass, which learned potentials quenched from the melt and DFT then relaxed. One cell's values scatter about the glass's. Springs kept the hot anions from pairing. So fast a quench leaves more disorder than a real glass has, and the composition may really crystallise or unmix. VASP then calculated the cells in r²SCAN+rVV10 at one k-point, without spin. A cell counts as relaxed if no force is over 0.15 eV/Å. A learned potential proposes how the ions follow a strain or a field, and directions in which it slides are pinned. That can leave one cell's modulus a fifth too high. The moduli are Voigt's averages, an upper bound. Neighbours are counted within 1.32 times the cation's usual distance to its three nearest anions, and their means are over the cations. The mean bond length averages each kind of bond's median. The formation energy is from the elements' crystals and molecules, whose runs had their own cutoff and k-meshes, with no correction. The electrons' responses are plain r²SCAN's. The spectrum is of independent electrons on a finer mesh, with the empty bands raised by HSE06's shift. Tauc's line is fitted where α is 30,000 to 200,000 per cm, and no gap is given where it ends well below the cells' lowest transitions. The index is at 633 nm, from ε∞ in a finite field, with that spectrum's dispersion.", "check_against_measurements": {"summary": "Against measurements on dense films and bulk glasses of oxides and oxynitrides, this method's mean error, and its root-mean-square error in a change, were: density 1% low and 5% (45 cases); Young's modulus 18% low and 21% (29 cases); index 1% high and 3% (34 cases); dielectric constant κ 3% low and 37% (76 cases); Tauc gap 13% low and 23% (31 cases, and 1 with no value). Over amorphous materials of all sorts, they were 1% high and 2% for 50 bond lengths, and 1% high and 13% for 53 coordination numbers. No formation energy or thermal conductivity was compared.", "properties": {"density": {"bar": "met", "least_change_taken_as_resolved": "12%"}, "Young's modulus": {"bar": "missed, with an error in a change of 21% (23% among films), against a bar of 11% and 64% for predicting no change", "least_change_taken_as_resolved": "26%"}, "refractive index": {"bar": "missed, with an error in a change of 4.1% among films, against a bar of 3.5% and 19% for predicting no change", "least_change_taken_as_resolved": "7%"}, "dielectric constant κ": {"bar": "missed, with an error in a change of 37% (45% among films), against a bar of 15% and 90% for predicting no change", "least_change_taken_as_resolved": "45%"}, "Tauc gap": {"bar": "missed, with an error in a change of 23%, against a bar of 9% and 39% for predicting no change", "least_change_taken_as_resolved": "26%"}, "mean bond length": {"bar": "missed, with an error in a change of 2.7% among films, against a bar of 2% and 22% for predicting no change", "least_change_taken_as_resolved": "4%"}, "mean coordination number": {"bar": "missed, with an error in a change of 13% (15% among films), against a bar of 10% and 69% for predicting no change", "least_change_taken_as_resolved": "17%"}}}, "atoms_in_the_cell": {"N": 31, "O": 26, "Si": 28, "Y": 11}, "density_g_per_cm3": 3.682, "youngs_modulus_gpa": 159.625, "mean_coordination": 4.769, "mean_bond_length_angstrom": 1.983, "formation_energy_ev_per_atom": -2.176, "static_dielectric_constant": 10.951, "refractive_index": 1.953, "tauc_gap_ev": 4.313, "bulk_modulus_gpa": 108.816, "shear_modulus_gpa": 63.57, "electronic_dielectric_constant": 3.704, "hse06_gap_between_levels_at_gamma_ev": 3.715, "failures": [], "structure_from_the_learned_potential": {"cubic_cell_side_angstrom": 10.587, "positions_angstrom": {"N": [[7.21, 9.417, 3.713], [6.154, 8.428, 6.248], [4.016, 3.818, 6.427], [3.184, 7.269, 0.95], [1.521, 0.099, 5.186], [1.334, 5.552, 10.372], [5.292, 0.442, 9.999], [0.015, 4.594, 8.2], [9.244, 2.191, 7.462], [5.97, 8.609, 0.823], [7.645, 2.17, 9.979], [5.251, 7.135, 3.821], [7.589, 8.26, 8.988], [2.656, 5.603, 7.971], [0.71, 1.254, 2.539], [6.412, 4.906, 5.309], [5.713, 2.16, 4.792], [0.711, 8.522, 0.514], [8.651, 8.919, 6.331], [1.637, 8.348, 3.396], [5.062, 3.279, 9.939], [8.042, 10.434, 0.665], [1.018, 5.972, 2.189], [4.033, 6.71, 6.412], [1.22, 8.051, 6.117], [6.381, 2.155, 7.747], [2.806, 1.737, 0.546], [8.662, 2.386, 1.974], [2.426, 8.223, 8.744], [3.372, 4.296, 1.24], [5.021, 6.947, 8.982]], "O": [[8.432, 6.486, 4.495], [0.381, 9.997, 7.982], [4.585, 4.332, 3.776], [9.294, 5.147, 0.604], [10.363, 7.638, 8.492], [0.06, 3.636, 3.711], [3.693, 8.927, 4.932], [0.816, 2.923, 6.153], [5.743, 0.747, 1.908], [7.776, 6.381, 7.103], [7.038, 6.246, 10.533], [7.216, 0.394, 5.85], [7.672, 4.3, 8.605], [2.819, 0.609, 8.755], [2.414, 2.484, 4.199], [9.744, 7.76, 2.648], [9.224, 4.517, 5.934], [0.586, 3.358, 1.044], [9.344, 1.436, 4.376], [3.159, 9.687, 0.389], [4.547, 0.56, 6.604], [6.744, 5.287, 2.53], [1.875, 5.068, 5.163], [3.256, 0.378, 3.036], [2.363, 3.372, 9.158], [10.33, 1.151, 0.047]], "Si": [[1.998, 9.0, 4.94], [8.693, 1.396, 0.568], [7.954, 5.524, 5.677], [0.259, 4.963, 0.972], [4.832, 7.79, 5.37], [10.085, 3.575, 7.018], [3.401, 3.307, 10.458], [3.541, 0.43, 10.141], [6.262, 7.616, 9.978], [9.948, 2.223, 3.101], [5.908, 1.292, 6.296], [5.928, 1.897, 9.428], [3.09, 5.27, 6.367], [6.321, 10.282, 0.684], [1.883, 0.848, 3.72], [7.935, 2.687, 8.335], [2.31, 8.312, 10.497], [3.573, 7.089, 8.141], [5.192, 3.676, 5.21], [0.689, 7.802, 2.057], [7.518, 8.061, 7.305], [1.51, 4.784, 8.896], [2.513, 5.756, 1.118], [1.314, 3.581, 4.725], [0.98, 8.451, 7.747], [7.304, 9.344, 5.351], [1.047, 1.804, 0.934], [5.74, 5.547, 3.755]], "Y": [[5.523, 4.873, 8.115], [4.176, 2.33, 2.571], [0.075, 6.789, 4.54], [9.657, 9.435, 9.791], [2.731, 1.51, 6.916], [7.551, 7.622, 2.528], [9.035, 6.082, 9.107], [4.02, 8.738, 2.463], [9.834, 0.262, 6.247], [7.293, 4.238, 0.711], [7.301, 0.991, 3.497]]}}, "structure_relaxed_by_dft": {"cubic_cell_side_angstrom": 10.565, "positions_angstrom": {"N": [[7.226, 9.38, 3.716], [6.14, 8.414, 6.255], [4.012, 3.807, 6.434], [3.182, 7.264, 0.936], [1.521, 0.107, 5.171], [1.31, 5.549, 10.362], [5.284, 0.416, 9.981], [0.0, 4.539, 8.219], [9.243, 2.138, 7.432], [5.971, 8.557, 0.835], [7.636, 2.125, 9.935], [5.257, 7.141, 3.82], [7.563, 8.238, 9.006], [2.603, 5.614, 7.938], [0.712, 1.268, 2.526], [6.404, 4.896, 5.297], [5.691, 2.154, 4.761], [0.705, 8.521, 0.502], [8.636, 8.899, 6.356], [1.648, 8.364, 3.375], [5.072, 3.254, 9.942], [8.031, 10.396, 0.686], [1.017, 5.982, 2.205], [4.024, 6.697, 6.396], [1.199, 8.04, 6.087], [6.366, 2.116, 7.715], [2.808, 1.745, 0.554], [8.637, 2.386, 1.958], [2.398, 8.225, 8.713], [3.378, 4.309, 1.239], [4.979, 6.973, 8.943]], "O": [[8.436, 6.468, 4.499], [0.375, 9.987, 7.962], [4.56, 4.344, 3.78], [9.246, 5.181, 0.655], [10.322, 7.613, 8.467], [0.063, 3.657, 3.697], [3.688, 8.913, 4.926], [0.828, 2.932, 6.136], [5.724, 0.711, 1.915], [7.74, 6.36, 7.107], [6.937, 6.128, 10.381], [7.206, 0.393, 5.819], [7.688, 4.253, 8.542], [2.816, 0.616, 8.747], [2.418, 2.492, 4.181], [9.728, 7.774, 2.645], [9.205, 4.489, 5.931], [0.561, 3.366, 1.042], [9.333, 1.454, 4.362], [3.148, 9.672, 0.399], [4.517, 0.548, 6.564], [6.718, 5.286, 2.51], [1.883, 5.071, 5.144], [3.257, 0.383, 3.026], [2.385, 3.382, 9.148], [10.313, 1.156, 0.038]], "Si": [[1.997, 8.992, 4.928], [8.678, 1.383, 0.562], [7.94, 5.505, 5.678], [0.244, 4.976, 1.0], [4.828, 7.783, 5.369], [10.062, 3.54, 7.011], [3.416, 3.306, 10.452], [3.538, 0.436, 10.134], [6.221, 7.585, 9.954], [9.93, 2.243, 3.08], [5.886, 1.276, 6.26], [5.919, 1.869, 9.403], [3.093, 5.256, 6.361], [6.312, 10.235, 0.685], [1.881, 0.853, 3.706], [7.926, 2.636, 8.292], [2.301, 8.303, 10.464], [3.533, 7.092, 8.105], [5.176, 3.67, 5.209], [0.691, 7.819, 2.05], [7.497, 8.049, 7.321], [1.498, 4.773, 8.891], [2.506, 5.756, 1.118], [1.321, 3.588, 4.706], [0.956, 8.436, 7.719], [7.301, 9.316, 5.357], [1.054, 1.82, 0.927], [5.727, 5.549, 3.749]], "Y": [[5.565, 4.921, 8.144], [4.198, 2.323, 2.579], [0.097, 6.747, 4.504], [9.632, 9.418, 9.766], [2.717, 1.517, 6.916], [7.554, 7.607, 2.53], [9.021, 6.039, 9.101], [4.008, 8.735, 2.459], [9.835, 0.244, 6.204], [7.256, 4.196, 0.72], [7.304, 0.964, 3.481]]}}, "run_times": ["melt and quench on the learned potential PET-MAD-S 1.6 (with VASP's single points, to correct its pressure), 6 runs (96 to 99 atoms): 6,123 to 7,367 s each on 4 vCPUs (AMD EPYC).", "r²SCAN+rVV10 relaxation in VASP, 6 runs (96 to 99 atoms): 255 to 548 s each on 16 vCPUs (AMD EPYC).", "r²SCAN response to a field in VASP, 4 runs (96 to 99 atoms): 688 to 2,614 s each on 16 vCPUs (AMD EPYC, Intel Xeon).", "r²SCAN+rVV10 force constants in VASP, 4 runs (96 to 99 atoms): 418 to 736 s each on 16 vCPUs (AMD EPYC).", "r²SCAN+rVV10 elastic constants in VASP, 6 runs (96 to 99 atoms): 535 to 1,932 s each on 16 vCPUs (AMD EPYC, Intel Xeon).", "HSE06 levels in VASP, 4 runs (96 to 99 atoms): 118 to 226 s each on 16 vCPUs (AMD EPYC, Intel Xeon).", "r²SCAN optical spectrum in VASP, 4 runs (96 to 99 atoms): 369 to 1,067 s each on 16 vCPUs (AMD EPYC, Intel Xeon)."]}